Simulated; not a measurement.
{"formula": "LaTaN3", "space_group": "C2/m", "property": "relaxed structure and formation energy", "method": {"name": "r²SCAN", "program": "dft", "known_error": "On compounds other than oxides and halides in our tests, it missed measured formation enthalpies by 0.06 eV per atom and volumes by 1.6% on average. Its competing phases and elements may have used any of our builds. Put on one zero, their energies agreed within 0.13 meV per atom in nine of ten, but about one magnetic run in fifty ended in another state."}, "notes": ["A learned potential took the relaxation's first steps, and DFT finished it. No distortion of lower symmetry was looked for, except any that an order of spins or orbitals brings, so the crystal may be unstable against one.", "The values with spin–orbit coupling rest on a further run, with no atom moved. All the others leave it out.", "The hull is built from a list of measured and predicted phases of these elements, in the same method. Most of those were relaxed by a learned potential and then loosely by DFT, which in a few left the potential's cell as it was.", "In our tests the cohesive energies of 22 transition metals missed by 0.4 eV per atom on average, and a compound carries its elements' errors in proportion.", "A label such as N1 counts that element's sites, in the structure's order.", "The formation energy is relative to double hcp La, bcc Ta and N₂ molecules.", "The gap in r²SCAN is typically 20 to 30% too narrow, by our tests."], "structure": {"cell": {"a": 11.866, "b": 4.003, "c": 6.441, "beta": 104.26}, "sites": [["La", "4i", 0.1186, 0, 0.3364], ["Ta", "4i", 0.3492, 0, 0.1174], ["N", "4i", 0.1697, 0, 0.9748], ["N", "4i", 0.3389, 0, 0.4051], ["N", "4i", 0.4762, 0, 0.8814]], "relaxed_in": "r²SCAN", "before_relaxation": {"source": "a calculated one from the Alexandria database", "space_group": "C2/m", "cell": {"a": 12.02, "b": 4.001, "c": 6.462, "beta": 104.22}, "sites": [["La", "4i", 0.1202, 0, 0.3364], ["Ta", "4i", 0.3492, 0, 0.1186], ["N", "4i", 0.1703, 0, 0.9783], ["N", "4i", 0.3381, 0, 0.4077], ["N", "4i", 0.4773, 0, 0.882]]}}, "values": {"formation_energy_eV_per_atom": -1.344, "energy_above_hull_meV_per_atom": 89, "cohesive_energy_eV_per_atom": 6.59, "band_gap_eV": 1.16, "gap_is_direct": false, "least_direct_gap_eV": 1.39, "density_g_per_cm3": 8.11, "volume_Å3_per_atom": 14.83, "magnetic_order": "none", "formation_energy_with_spin_orbit_eV_per_atom": -1.342, "band_gap_with_spin_orbit_eV": 1.16, "least_direct_gap_with_spin_orbit_eV": 1.39, "dimensions_of_bonding": 3, "is_polar": false, "nearest_neighbours_Å": {"N–N": 1.49, "Ta–N": 1.89, "La–N": 2.54}, "neighbours": {"La": "6 N (3 at 2.54, 1 at 2.55 and 2 at 2.57 Å), 7 Ta at 3.37 to 3.98 Å and 5 La (2 at 3.87, 1 at 3.91 and 2 at 4.00 Å)", "Ta": "6 N (5 at 1.89 to 2.10 and 1 at 2.39 Å), 2 Ta at 3.17 Å and 5 La (1 at 3.37, 2 at 3.64 and 2 at 3.74 Å)", "N1": "3 Ta (2 at 2.08 and 1 at 2.10 Å) and 1 La at 2.55 Å", "N2": "1 Ta at 1.89 Å and 3 La (1 at 2.54 and 2 at 2.57 Å)", "N3": "1 N at 1.49 Å, 2 Ta at 2.07 and 2.39 Å and 2 La at 2.54 Å"}, "lowest_mixture_of_other_formulas": [{"formula": "La3Ta2N6", "space_group": "I4/mmm", "share_of_atoms": 0.733, "formation_energy_eV_per_atom": -1.643, "structure_is_from": "the Materials Project"}, {"formula": "Ta3N5", "space_group": "Cmcm", "share_of_atoms": 0.178, "formation_energy_eV_per_atom": -1.274, "structure_is_from": "the Materials Project"}, {"formula": "N2", "space_group": "Pa-3", "share_of_atoms": 0.089, "formation_energy_eV_per_atom": -0.016, "structure_is_from": "the Materials Project"}], "energy_above_that_mixture_meV_per_atom": 89}, "notes_on_the_results": {"notes": ["Through its 6 N, La shares edges with 4 La and 3 Ta, and corners with 4 Ta. Through its 6 N, Ta shares edges with 3 La and 3 Ta, and corners with 4 La and 2 Ta (Ta–N–Ta 148°).", "Another structure of this formula, one from the Materials Project in space group P2_1/c, lies 29 meV per atom below the crystal. That structure has a formation energy of −1.373 eV per atom and 13.7 Å³ per atom, and is listed with 20 atoms in its primitive cell. On its own mesh of k-points, that structure's gap is 0.8 eV in r²SCAN (a full calculation, which looks between those k-points, may find it up to 1 eV narrower, or closed).", "No moments survive from a start with parallel spins.", "The band gap is indirect, from the zone-boundary point k = (0.5, 0.5, −0.5) to the zone-boundary point k = (0, 0, 0.5). The least direct gap lies at the zone-boundary point k = (0.5, 0.5, 0). Here k is in the reciprocal axes of the conventional cell."]}, "run_times": {"relaxation_and_ground_state": ["The learned potential PET-MAD, first guess at the structure, which DFT may not use (10 atoms): 10 s on 4 vCPUs (Intel Xeon).", "r²SCAN single point, 3 runs (10 atoms): from 8 s (72 k-points, spin-polarised) to 13 s (36 k-points) on 4 vCPUs, summing to 33 s.", "r²SCAN relaxation (10 atoms, 72 k-points, 8 steps): 12 s on 4 vCPUs (AMD EPYC).", "r²SCAN single point with band energies, 2 runs (10 atoms, 72 k-points): 11 s (bands at 131 k-points) and 26 s (bands at 60 k-points) on 4 vCPUs.", "r²SCAN+SOC single point with band energies (10 atoms, 36 k-points, bands at 11 k-points): 10 s on 16 vCPUs (Intel Xeon).", "Together these used 8.8 vCPU-minutes."]}}